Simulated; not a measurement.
{"formula": "BaBiO2I", "space_group": "Cmcm", "property": "surface energy and band edges", "of": {"face": "(1 1 0)", "termination": "Ba, with I at 0.82 Å beneath it as cut"}, "method": {"name": "r²SCAN on a slab, with HSE06 for the band edges that are marked so", "program": "dft", "known_error": "In our tests on ten faces, ionisation energies were on average 0.4 eV off in HSE06 and 0.8 in r²SCAN, and up to 1.1 and 1.7 too low (MgO), and seven faces' affinities 0.3 and 0.4 eV off on average, and up to 0.9 and 1.2; the surface energy is untested."}, "notes": ["The cut breaks 8.8 Ba–O (2.67 Å) and 4.4 Ba–I (3.75 Å) bonds per nm², for the two new faces together.", "The slab is bare and stoichiometric. A learned potential (PET-OMat) chose its cut and starting positions, from which r²SCAN relaxed it, with its middle held. A reconstruction may have been missed.", "The remaining notes are on the crystal's structure and ground state.", "With spin–orbit coupling a gap in r²SCAN is usually too narrow, so it needn't be nearer the real one than the gap without."], "values": {"surface_energy_J_per_m2": 0.53, "ionisation_energy_eV": 4.57, "electron_affinity_eV": 1.14, "ionisation_energy_hse06_eV": 5.0, "electron_affinity_hse06_eV": 1.0, "gap_at_face_eV": 3.43, "tensile_surface_stress_averaged_over_directions_N_per_m": 0.0, "outer_atoms_move_out_from_slab_middle_A": {"Ba": -0.28}}, "structure": {"cell": {"a": 6.11, "b": 14.274, "c": 5.864}, "sites": [["Ba", "4c", 0, 0.1009, 0.25], ["Bi", "4c", 0, 0.432, 0.25], ["O", "8e", 0.2785, 0, 0], ["I", "4c", 0, 0.7527, 0.25]], "relaxed_in": "r²SCAN", "starting_structure": "a measured one from the Crystallography Open Database", "slab": {"atoms": 40, "thickness_A": 22.5, "surface_cell": {"a": 5.86, "b": 7.76, "gamma": 90.0}}}, "ground_state": {"method": "r²SCAN", "program": "dft", "energy_above_hull_meV_per_atom": 0, "magnetic_order": "none"}, "notes_on_the_results": {"notes": ["The values leave out spin–orbit coupling, which takes the crystal's gap from 3.43 to 3.13 eV, and can move both band edges.", "The remaining notes are on the crystal's structure and ground state.", "Without spin–orbit coupling, a wide gap in r²SCAN of an oxide of Bi is typically within about 10% of the measured edge of absorption."]}, "run_times": {"this_property": ["The learned potential PET-OMat, first guess at the structure, which DFT may not use (10 atoms): 8 s on 4 vCPUs (AMD EPYC).", "The learned potential PET-OMat, screening and relaxations of candidate slabs, 3 runs (at most 128 atoms): from 38 s (1 face) to 2.9 min (14 faces) on 16 vCPUs (Intel Xeon), summing to 4.4 min.", "r²SCAN relaxation in a fixed cell, 6 runs (cell with vacuum): from 9 s (30 atoms, 9 k-points, 2 steps) to 28 s (30 atoms, 6 k-points, 6 steps) on 16 vCPUs, summing to 2.1 min.", "r²SCAN single point, 9 runs: from 14 s (10 atoms, 56 k-points) to 75 s (30 atoms, 8 k-points, cell with vacuum) on 4 vCPUs (Intel Xeon), summing to 5.7 min.", "r²SCAN single point, 3 runs (cell with vacuum): from 25 s (50 atoms, 8 k-points) to 43 s (30 atoms, 12 k-points) on 16 vCPUs, summing to 95 s.", "r²SCAN single point with band energies, 3 runs (cell with vacuum): from 34 s (30 atoms, 16 k-points, bands at 22 k-points) to 75 s (50 atoms, 8 k-points, bands at 18 k-points) on 16 vCPUs (Intel Xeon), summing to 2.9 min.", "r²SCAN single point with band energies, 2 runs (10 atoms, bands at 1 k-point): 10 s (24 k-points) and 11 s (36 k-points) on 4 vCPUs (Intel Xeon).", "HSE06 single point with band energies (10 atoms, 24 k-points, bands at 4 k-points): 15 s on 16 vCPUs (Intel Xeon).", "HSE06 single point, 3 runs (6 k-points, cell with vacuum): from 28 s (20 atoms) to 2.3 min (30 atoms) on 16 vCPUs (Intel Xeon), summing to 3.8 min.", "Together these used 4.4 vCPU-hours.", "These runs were for 3 cuts of its faces together."]}}